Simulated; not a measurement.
{"material": "amorphous SiO₂/largely crystalline HfO₂ with an oxide layer of Mo, at 3.6×10¹⁴ cations/cm²", "family": "thinner and thicker dipole layers between amorphous silica and largely crystalline hafnia", "design": {"dopant": "Mo", "codopant": null, "share": 50, "cations": 4}, "added_cations_1e14_per_cm2": {"Mo": 3.63}, "method": "Learned potentials made this structure. NEP89 quenched the two films, and PET-MAD relaxed them, and then, with every mass set to 25 u, melted the middle of the stack at 5000 K, held it at 3200 K for 4.5 ps, cooled it to 1400 K in 9 ps and then to 100 K, and relaxed it. r²SCAN at 500 eV (PAW, Γ point, dipole correction) then relaxed it for up to 12 steps, towards 0.12 eV/Å. Atoms tagged 0 stayed where the potentials put them, and those tagged 2 moved as one body. The undoped stacks' and crystalline oxides' values were calculated beforehand in the DFT code, with the same PAW files. A threshold shift is the vacuum step of a blank, which is the same stack with a layer of HfO₂, less this stack's. The blank's layer has as many cations as this one. What HSE06 adds to the blank is taken from a blank with eight. No cell was tested for whether bonds still join the silica to the hafnia.", "check_against_measurements": "At this dose the method failed its check. With La, Al and Y, mean shifts from the blank were 0.165 V off, where predicting no shift gives 0.166, though the three came out in the measured order. From the stack with no layer, which wasn't the check's zero, they were 0.05 V off. The measured values were interpolated or scaled from other doses, and the other elements and quantities are unchecked at this one. No measured shift was compared for Mo.", "limits": "There is no silicon channel, gate metal or fixed charge, and the layer was put at the interface by hand. The potentials have no explicit long-range electrostatics. PET-MAD's energies favour large dipoles more than r²SCAN's do, so it probably exaggerates differences between layers. The slab's free faces can set its gap. The melt's height is fixed by an assumed volume for each oxide, which the added thickness mostly repeats.", "note": "This is one small glass. Its step scatters from glass to glass by 0.6 to 1.2 V, depending on the layer, so only the mean of many is a prediction. A state's shares are as the DFT code divides it among the atoms, and another division would give other shares.", "zero_of_the_shifts": "The blank only adds HfO₂ to HfO₂, which should shift nothing, yet its vacuum step lies 0.21 ± 0.05 V from that of the stack with no layer, for an unknown cause. So the zero of these shifts is unsure by about that much, and those from the blank were mostly more negative than the measured ones. This layer's mean shift is negative from the blank and positive from the stack with no layer, so the calculation doesn't show which way it moves a threshold.", "r2SCAN": {"vacuum_step_hafnia_less_silica_eV": -0.195, "slab_gap_eV": 1.632, "highest_filled_state_shares": {"O": 0.96, "Si": 0.0, "Hf": 0.04, "Mo": 0.0}, "lowest_empty_state_shares": {"O": 0.39, "Si": 0.01, "Hf": 0.04, "Mo": 0.56}, "threshold_shift_V": -1.401, "largest_force_left_eV_per_angstrom": 0.112, "dopants": {"Mo": {"effective_coordination_number": 4.76, "oxygen_bond_angstrom": 1.839, "share_of_its_oxygens_on_Si": 0.3, "share_of_its_oxygens_on_Hf": 0.75}}, "Si_O_Si_bridges": 42, "oxygens_on_one_Si": 12, "O_O_bonds": 0}, "structure_from_the_learned_potentials": {"cell_angstrom": [10.5, 10.5, 29.0], "elements": "O O Si O O O O O O Si Si O Si Si Si O O O Si O O O Si O O O Si Si O O Si O O O Si O Si O O Si O O O O O Si O Si O Si Si O O Si Si Si O O O O O Si O O O O Si Si O O O O Hf O O Hf Hf O O Hf O O O Hf O O O O O O O O O Hf O O O Hf Hf O O Hf O Hf O O Hf O Hf O Hf O O O Hf O Hf Hf O O O O O Hf Hf O Hf Hf Hf Hf O O O O O O Hf O O O O Hf O O Mo O O O O O O Mo O O Mo O O O O Mo", "tags": "0111101110000010111110111110000101101110001000100110001101101110110101012112212111112221121122221122211112222121211112222211211211111122112222221111111111111111", "positions_angstrom": [[4.499, 5.243, 8.294], [3.082, 9.966, 12.432], [7.66, 1.33, 13.078], [3.379, 4.736, 17.701], [4.638, 8.103, 11.313], [5.368, 9.921, 8.123], [7.736, 2.305, 14.41], [10.49, 10.231, 10.55], [8.745, 5.792, 11.421], [0.792, 3.009, 8.944], [7.914, 2.068, 6.67], [8.447, 5.785, 8.803], [2.76, 0.124, 5.929], [0.438, 2.083, 6.159], [8.604, 6.772, 10.136], [2.792, 8.955, 5.516], [0.64, 4.83, 11.34], [9.91, 7.742, 10.339], [9.966, 5.295, 12.356], [7.296, 7.756, 10.301], [1.841, 8.176, 11.057], [0.823, 3.657, 5.775], [6.044, 7.297, 11.249], [5.999, 0.966, 10.124], [9.167, 5.474, 15.886], [1.198, 1.4, 12.046], [2.73, 1.043, 12.459], [3.788, 9.513, 8.317], [1.086, 4.467, 8.225], [6.609, 2.054, 5.665], [2.963, 7.455, 6.347], [5.724, 5.854, 10.628], [4.731, 3.863, 6.039], [6.421, 2.06, 12.322], [4.651, 4.914, 9.896], [4.02, 1.155, 5.511], [2.117, 4.172, 11.239], [2.898, 1.548, 14.009], [8.984, 1.293, 12.138], [8.201, 5.135, 7.346], [9.337, 1.757, 5.917], [6.716, 5.608, 6.777], [2.294, 7.35, 15.989], [8.079, 3.522, 7.374], [2.84, 0.066, 7.549], [6.01, 0.874, 8.539], [5.252, 3.444, 10.231], [5.057, 2.26, 6.197], [9.622, 5.495, 6.576], [10.307, 1.229, 11.171], [5.378, 2.095, 11.097], [3.342, 8.028, 7.824], [1.396, 0.926, 5.469], [5.08, 5.308, 6.764], [3.267, 8.942, 11.188], [0.345, 9.422, 14.42], [7.493, 1.018, 7.86], [3.892, 1.75, 11.599], [6.647, 7.297, 12.746], [1.676, 6.366, 6.364], [3.254, 5.179, 10.68], [6.356, 6.699, 14.204], [10.15, 2.378, 10.002], [4.261, 6.503, 5.966], [3.427, 9.802, 9.85], [0.088, 6.234, 13.503], [0.707, 5.04, 6.713], [0.322, 8.775, 11.219], [0.707, 1.94, 7.741], [2.031, 3.056, 10.035], [5.08, 1.998, 7.81], [4.331, 3.787, 15.152], [9.071, 4.653, 21.992], [5.454, 7.232, 19.32], [7.563, 2.796, 18.971], [3.819, 2.066, 23.097], [7.319, 2.067, 23.099], [2.491, 3.763, 12.792], [5.568, 6.015, 23.472], [3.798, 5.894, 15.985], [6.755, 8.958, 17.607], [5.594, 10.257, 19.877], [8.896, 10.373, 19.772], [6.854, 9.742, 15.622], [0.315, 8.789, 21.716], [9.072, 3.21, 23.521], [3.819, 8.788, 21.713], [2.049, 5.029, 15.082], [9.886, 3.146, 15.523], [3.823, 6.067, 21.514], [9.427, 4.98, 19.754], [7.845, 6.347, 18.12], [7.313, 8.787, 21.714], [9.064, 9.901, 21.999], [7.317, 6.068, 21.514], [9.064, 0.767, 23.471], [0.492, 5.395, 17.623], [1.714, 3.532, 18.164], [5.567, 9.905, 22.002], [7.323, 3.538, 21.705], [2.068, 3.208, 23.515], [0.26, 9.886, 19.21], [5.279, 1.708, 18.267], [9.088, 4.434, 17.911], [2.005, 4.755, 19.865], [0.319, 6.069, 21.512], [5.572, 4.655, 21.99], [5.568, 0.77, 23.478], [0.316, 7.312, 23.102], [4.772, 6.499, 14.38], [3.817, 7.313, 23.102], [0.157, 9.038, 12.841], [9.063, 8.456, 23.526], [5.356, 4.52, 19.743], [9.718, 1.321, 16.454], [2.346, 7.239, 19.214], [0.525, 6.408, 19.456], [0.317, 2.065, 23.096], [2.067, 6.013, 23.468], [3.821, 3.537, 21.704], [2.067, 0.766, 23.469], [0.315, 0.818, 21.512], [6.935, 7.741, 15.341], [7.198, 0.806, 19.215], [7.314, 7.312, 23.103], [10.277, 2.787, 18.0], [0.418, 6.386, 15.456], [2.067, 9.9, 21.997], [5.919, 3.578, 18.112], [3.75, 5.93, 19.424], [5.634, 5.577, 17.052], [4.44, 7.701, 16.881], [0.4, 0.183, 17.481], [4.825, 9.777, 15.358], [3.825, 0.818, 21.515], [2.067, 8.456, 23.525], [3.77, 0.611, 19.378], [2.147, 9.998, 19.912], [7.314, 0.818, 21.515], [0.319, 3.538, 21.702], [5.564, 8.459, 23.531], [2.071, 4.652, 21.99], [9.068, 6.015, 23.47], [5.57, 3.212, 23.517], [2.745, 3.293, 14.663], [7.495, 3.734, 16.64], [7.291, 10.426, 13.806], [9.235, 4.113, 13.229], [7.888, 0.588, 16.909], [7.074, 5.233, 14.337], [10.131, 0.319, 14.782], [6.359, 7.206, 17.817], [10.227, 8.073, 18.867], [10.268, 8.245, 15.353], [8.368, 3.984, 14.881], [3.173, 10.038, 17.511], [1.967, 9.594, 14.947], [2.03, 2.714, 16.208], [2.641, 2.16, 19.11], [3.322, 9.056, 16.102]]}, "structure_after_r2SCAN": {"cell_angstrom": [10.5, 10.5, 29.0], "elements": "O O Si O O O O O O Si Si O Si Si Si O O O Si O O O Si O O O Si Si O O Si O O O Si O Si O O Si O O O O O Si O Si O Si Si O O Si Si Si O O O O O Si O O O O Si Si O O O O Hf O O Hf Hf O O Hf O O O Hf O O O O O O O O O Hf O O O Hf Hf O O Hf O Hf O O Hf O Hf O Hf O O O Hf O Hf Hf O O O O O Hf Hf O Hf Hf Hf Hf O O O O O O Hf O O O O Hf O O Mo O O O O O O Mo O O Mo O O O O Mo", "tags": "0111101110000010111110111110000101101110001000100110001101101110110101012112212111112221121122221122211112222121211112222211211211111122112222221111111111111111", "positions_angstrom": [[4.499, 5.243, 8.294], [3.001, 9.89, 12.369], [7.663, 1.314, 12.998], [3.09, 4.745, 17.421], [4.511, 8.031, 11.129], [5.368, 9.921, 8.123], [7.968, 2.197, 14.344], [10.46, 10.248, 10.355], [8.664, 5.874, 11.385], [0.792, 3.009, 8.944], [7.914, 2.068, 6.67], [8.447, 5.785, 8.803], [2.76, 0.124, 5.929], [0.438, 2.083, 6.159], [8.525, 6.808, 10.076], [2.792, 8.955, 5.516], [0.555, 4.803, 11.231], [9.819, 7.776, 10.163], [9.885, 5.279, 12.259], [7.198, 7.772, 10.181], [1.744, 8.172, 10.901], [0.823, 3.657, 5.775], [5.953, 7.309, 11.128], [6.017, 0.984, 10.123], [8.769, 5.676, 15.27], [1.145, 1.337, 11.95], [2.674, 0.975, 12.38], [3.788, 9.513, 8.317], [1.086, 4.467, 8.225], [6.609, 2.054, 5.665], [2.963, 7.455, 6.347], [5.704, 5.815, 10.615], [4.731, 3.863, 6.039], [6.403, 2.13, 12.336], [4.608, 4.9, 9.889], [4.02, 1.155, 5.511], [2.055, 4.192, 11.168], [2.81, 1.505, 13.917], [8.905, 1.226, 11.956], [8.201, 5.135, 7.346], [9.337, 1.757, 5.917], [6.716, 5.608, 6.777], [2.032, 7.362, 15.709], [8.079, 3.522, 7.374], [2.84, 0.066, 7.549], [6.01, 0.874, 8.539], [5.167, 3.426, 10.242], [5.057, 2.26, 6.197], [9.622, 5.495, 6.576], [10.26, 1.204, 11.059], [5.356, 2.086, 11.107], [3.342, 8.028, 7.824], [1.396, 0.926, 5.469], [5.08, 5.308, 6.764], [3.169, 8.911, 11.094], [0.144, 9.419, 14.208], [7.493, 1.018, 7.86], [3.882, 1.66, 11.574], [6.498, 7.408, 12.64], [1.676, 6.366, 6.364], [3.192, 5.207, 10.624], [6.049, 6.658, 13.987], [10.121, 2.413, 9.958], [4.261, 6.503, 5.966], [3.382, 9.855, 9.823], [0.051, 6.248, 13.341], [0.707, 5.04, 6.713], [0.234, 8.79, 11.038], [0.707, 1.94, 7.741], [2.039, 3.032, 10.007], [5.08, 1.998, 7.81], [4.104, 3.714, 15.149], [8.774, 4.644, 21.656], [5.233, 7.15, 19.002], [7.253, 2.797, 18.58], [3.523, 2.057, 22.762], [7.023, 2.058, 22.764], [2.432, 3.733, 12.687], [5.272, 6.006, 23.137], [3.507, 5.908, 15.725], [6.558, 8.918, 17.368], [5.311, 10.229, 19.537], [8.591, 10.349, 19.451], [6.651, 9.665, 15.409], [0.019, 8.78, 21.38], [8.776, 3.201, 23.186], [3.522, 8.779, 21.377], [1.799, 4.965, 14.904], [9.493, 3.42, 15.797], [3.527, 6.058, 21.178], [9.135, 4.919, 19.485], [7.623, 6.229, 17.778], [7.017, 8.778, 21.379], [8.767, 9.892, 21.663], [7.021, 6.059, 21.178], [8.768, 0.758, 23.136], [0.097, 5.362, 17.287], [1.402, 3.498, 17.92], [5.27, 9.896, 21.666], [7.027, 3.529, 21.37], [1.772, 3.199, 23.18], [-0.049, 9.888, 18.868], [5.009, 1.657, 17.91], [8.722, 4.131, 17.755], [1.693, 4.761, 19.54], [0.023, 6.06, 21.177], [5.275, 4.646, 21.655], [5.272, 0.761, 23.143], [0.02, 7.303, 22.766], [4.454, 6.515, 14.088], [3.521, 7.304, 22.766], [-0.012, 9.017, 12.635], [8.767, 8.447, 23.191], [5.04, 4.476, 19.398], [9.449, 1.368, 16.094], [2.013, 7.216, 18.868], [0.176, 6.386, 19.114], [0.021, 2.056, 22.76], [1.771, 6.004, 23.133], [3.525, 3.528, 21.368], [1.771, 0.757, 23.133], [0.019, 0.809, 21.177], [6.621, 7.606, 15.21], [6.908, 0.764, 18.876], [7.018, 7.303, 22.767], [10.055, 2.624, 17.997], [0.199, 6.408, 15.31], [1.771, 9.891, 21.661], [5.506, 3.565, 17.74], [3.453, 5.963, 19.116], [5.327, 5.605, 16.737], [4.137, 7.724, 16.659], [0.064, 0.134, 17.125], [4.648, 9.772, 15.102], [3.529, 0.809, 21.179], [1.771, 8.446, 23.189], [3.493, 0.587, 19.06], [1.843, 10.018, 19.565], [7.018, 0.809, 21.18], [0.023, 3.529, 21.366], [5.268, 8.45, 23.195], [1.775, 4.643, 21.655], [8.771, 6.006, 23.135], [5.274, 3.203, 23.181], [2.542, 3.237, 14.548], [7.058, 3.841, 16.304], [7.195, 10.396, 13.646], [9.139, 4.09, 13.105], [7.645, 0.57, 16.633], [6.648, 5.126, 13.946], [9.997, 0.366, 14.473], [6.167, 7.139, 17.511], [9.915, 8.064, 18.529], [10.014, 8.269, 15.14], [8.056, 4.134, 14.678], [2.925, 10.103, 17.191], [1.758, 9.585, 14.688], [1.629, 2.616, 15.962], [2.479, 2.208, 18.788], [3.12, 9.077, 15.828]]}, "run_times": ["melt and quench of 2 cells with the learned potential PET-MAD, 64 runs (160 atoms): 2,015 to 5,347 s each on 4 vCPUs (AMD EPYC, Intel Xeon).", "r²SCAN relaxation, 128 runs (160 atoms): 120 to 696 s each on 16 vCPUs (AMD EPYC, Intel Xeon).", "HSE06 single point, 4 runs (160 atoms): 704 to 788 s each on 16 vCPUs (AMD EPYC, Intel Xeon)."]}